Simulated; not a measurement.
{"formula": "Cs6K3AlSb4", "space_group": "P6_3/mmc", "property": "surface energy and band edges", "of": {"face": "(1 0 -1 2)", "terminations": ["2 Cs, with Sb at 0.26 Å beneath it as cut", "Sb, with 2 K at 0.32 Å beneath it as cut"]}, "method": {"name": "r²SCAN+rVV10 on a slab", "program": "dft"}, "notes": ["The slab's two sides differ, so its energy and stress are their means, and any pair of numbers is in the order of the terminations.", "The slab is bare and stoichiometric. A learned potential (PET-OMat) chose its cut.", "The values leave out spin–orbit coupling.", "The remaining notes are on the crystal's structure and ground state.", "Without spin–orbit coupling, a narrow gap in r²SCAN+rVV10 of a compound of Sb, Te, Hg or Tl can be too wide as well as too narrow."], "caution": "Some of these results are doubtful; see the notes after them.", "structure": {"cell": {"a": 10.948, "c": 11.463}, "sites": [["Cs", "12k", 0.2094, 0.4188, 0.5426], ["K", "6h", 0.1193, 0.2386, 0.25], ["Al", "2c", "1/3", "2/3", 0.25], ["Sb", "2a", 0, 0, 0], ["Sb", "6h", 0.4731, 0.9462, 0.25]], "relaxed_in": "r²SCAN+rVV10", "starting_structure": "a measured one from the Crystallography Open Database", "slab": {"atoms": 140, "thickness_A": 24.5, "surface_cell": {"a": 10.95, "b": 22.16, "gamma": 90.0}}}, "values": {"mean_surface_energy_J_per_m2": null, "ionisation_energy_eV": null, "electron_affinity_eV": null}, "ground_state": {"method": "r²SCAN+rVV10", "program": "dft", "energy_above_hull_meV_per_atom": 0, "magnetic_order": "none"}, "notes_on_the_results": {"notes": ["As cut, the slab has an electric field inside, from a polar cut or from charge that passes between its sides, and it wasn't relaxed. Another termination of this face needn't have one. Such a field tilts a slab's levels, and makes its energy depend on its thickness. So its figures are unreliable, and none is given as a value.", "The cut breaks 10.3 Cs–Sb (4.00 to 4.19 Å) and 2.5 K–Sb (3.65 Å) bonds per nm², besides 7.0 Cs–K (3.76 to 4.19 Å), 5.4 Cs–Cs (4.07 to 4.75 Å), 2.9 Cs–Al (4.10 Å) and 1.6 K–K (3.92 Å) contacts, for the two new faces together."], "on_the_method": {"known_error": "None applies, since it gives no value."}}, "run_times": {"this_property": ["The learned potential PET-OMat, first guess at the structure, which DFT may not use (28 atoms): 8 s on 4 vCPUs (Intel Xeon).", "The learned potential PET-OMat, screening and relaxations of candidate slabs, 4 runs: from 2.0 min (at most 128 atoms, 1 face) to 7.5 min (at most 128 atoms, 12 faces) on 16 vCPUs, summing to 18 min.", "r²SCAN+rVV10 single point, 16 runs: from 19 s (56 atoms, 12 k-points) to 5.8 min (112 atoms, 15 k-points, cell with vacuum) on 16 vCPUs, summing to 38 min.", "r²SCAN+rVV10 single point, 5 runs: from 45 s (28 atoms, 12 k-points) to 95 s (56 atoms, 20 k-points) on 4 vCPUs, summing to 5.6 min.", "r²SCAN+rVV10 single point (140 atoms, 15 k-points, cell with vacuum): 16 min on 32 vCPUs (Intel Xeon).", "r²SCAN+rVV10 single point, 2 runs: 6 s (84 atoms, 6 k-points, cell with vacuum) and 6 s (28 atoms, 210 k-points) on one H100 GPU.", "r²SCAN+rVV10 relaxation in a fixed cell, 4 runs (cell with vacuum): from 42 s (56 atoms, 2 k-points, 6 steps) to 9.8 min (112 atoms, 6 k-points, 12 steps) on 16 vCPUs, summing to 19 min.", "r²SCAN+rVV10 relaxation in a fixed cell (112 atoms, 2 k-points, cell with vacuum, 6 steps): 9 s on one H100 GPU.", "r²SCAN+rVV10 relaxation in a fixed cell (168 atoms, 4 k-points, cell with vacuum, 5 steps): 5.1 min on 32 vCPUs (Intel Xeon).", "r²SCAN+rVV10 single point with band energies, 4 runs: from 10 s (28 atoms, 3×3×3 k-mesh, bands at 1 k-point) to 14 min (168 atoms, 4 k-points, bands at 10 k-points, cell with vacuum) on 16 vCPUs, summing to 36 min.", "r²SCAN+rVV10 single point with band energies (28 atoms, 2×2×2 k-mesh, bands at 1 k-point): 39 s on 4 vCPUs (Intel Xeon).", "HSE06 single point (28 atoms, 2×2×2 k-mesh): 20 s on 32 vCPUs (AMD EPYC).", "HSE06 single point, 3 runs (2 k-points, cell with vacuum): from 3.6 min (56 atoms) to 23 min (112 atoms) on 16 vCPUs (Intel Xeon), summing to 41 min.", "Together these used 52 vCPU-hours and 22 s of an H100.", "These runs were for 5 cuts of its faces together."]}}